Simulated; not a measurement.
{"capacitor": "A film of wurtzite Al₀.₇₅Y₀.₂₅N (0001), 8 cation planes thick, at the polar bulk's lattice, between Zr-ended ZrB₂(0001) electrodes", "model": "It's a periodic stack at 0 K, which starts as one domain with abrupt, coherent interfaces, though the search may move their outermost anions. One slab of the electrode joins the film's top to the next image's bottom, which shorts the capacitor. The cell's area is 37.3 Å², each plane has 4 of the film's cations, and the electrodes are strained onto it. The alloy is one ordered arrangement, with the same composition in every layer, and its rarer cations in zigzag chains of neighbours across the film, so its gap can differ from a random alloy's. Unless a change is named, the film starts stoichiometric, in whole bilayers. Polarisation is counted from the flat, layered form's, so it points to the metal-polar face.", "method": "Plane-wave PAW DFT in VASP 6.6.1 at 520 eV, with 4 irreducible k-points, Gaussian smearing of 0.15 eV and no spin. For each face the learned potential PET-MAD proposed structures, from a basin-hopping search of the registry and the outermost atoms' places, at one orientation of the electrode. Where it found several low ones, they were ranked by three DFT steps each, in a film of 6 cation planes whose middle was held as in the bulk. The whole stack's atoms and its third cell vector were then relaxed in r²SCAN+rVV10, with PET-MAD proposing the steps. Every other method is a single point on that structure. A barrier is the distance from the Fermi level to the film's band edge, extrapolated to its outermost cations along the straight line of the electrostatic potential at its middle's atoms, whose slope is the field. In a polar (001) fluorite that line is fitted with a tail from each face, which falls to 31% a plane, so its field is the one that the middle would have without the faces' distortions. r²SCAN+rVV10's edges are those of a crystal that repeats the film's middle, on a Γ-centred mesh and without spin–orbit coupling. Each other method's edges are those, moved by its difference from r²SCAN+rVV10 in the bulk. r²SCAN+rVV10, PBEsol, LDA and RPBE, whose gaps are too small, are each self-consistent in the whole stack, as is TASK, whose gap is wider. The values with HSE06's edges keep r²SCAN+rVV10's potential and Fermi level in the stack. The polarisation is the Berry phase of the crystal that repeats the middle, and the displacement field adds the electrons' response to the film's field, by PBEsol's optical permittivity. A layer's offset is null where it lacks a fifth or more of the bulk's anions. A contact is a pair within 1.2 times the sum of its covalent radii, and isn't a bond where anions lie between two metals.", "known_errors": "These ideal interfaces miss our marks against measured ones, which are rough, oxidised and full of defects. Our 52 barriers with HSE06's edges are a mean of 0.6 eV (28%) off, counting three that we couldn't calculate as wholly wrong, and their changes between electrodes 0.47 eV (94%), with 71% of signs right. In GaN the Fermi level always came out too near the valence band, by up to 1.2 eV. In our own tests, HSE06 in the whole stack differed from its edges alone by a mean of 0.15 eV, and by up to 0.7 (25%). An electrode twice as thick moved two stacks' barriers by up to 0.07 eV (3%), and Quantum ESPRESSO matched VASP's PBEsol barriers to a mean of 0.01 eV (under 1%). The barriers' changes on switching also miss our mark. Eight are a mean of 0.7 eV (130%) from measured ones, which is worse than guessing no change. SrRuO₃'s screening length on BaTiO₃ is 2.1 and 3.4 times two measured ones. An electrode twice as thick moved two stacks' changes by 0.05 eV (14 and 10%). Faces of nearly the same energy can have very different barriers, and the search can miss a lower one. Between HfO₂, Hf₀.₅Zr₀.₅O₂ and ZrO₂ on one electrode, beyond the usual shift between those films, 30% of the barriers differed by over 0.25 eV (14% of their mean), and the worst by 2.5 eV, which can reverse the change on switching. So such a difference may come from the face that was found, and not from the film or electrode.", "numerical_checks": "The relaxation took 6 DFT points, and left a largest force of 0.023 eV/Å. A single point with spin ended with moments of up to 0.06 µB, on Y, and an energy 0.009 eV a cell lower. A finer k-mesh moves PBEsol's barriers by up to 0.037 eV (1.4% of its gap), and the voltage across the film from 1.932 to 1.890 V (by 2%). Spin moves r²SCAN+rVV10's barriers by up to 0.035 eV (1.1% of its gap), and the voltage across the film from 2.273 to 2.231 V (by 2%).", "doubts": ["The electrode is strained by up to 5.6%.", "Some of these results are doubtful; see the notes after them."], "the_film's_bulk": {"lattice": "stress-free", "atoms_in_its_cell": 16, "that_cell's_r²SCAN+rVV10_edges_A": [6.498, 6.688, 5.12], "angles_deg": [90.0, 90.0, 121.0], "gaps_eV": {"r²SCAN+rVV10": 3.31, "PBEsol": 2.75, "LDA": 2.81, "RPBE": 2.88, "TASK": 4.33, "HSE06": 4.06}, "the_polar_phase's_r²SCAN+rVV10_polarisation_across_the_film_uC_per_cm2": 114.9, "its_PBEsol_optical_permittivity": 5.39}, "the_electrodes": {"crystal": "AlB₂-type ZrB₂", "face": "Zr-ended ZrB₂(0001)", "r²SCAN+rVV10_bulk_a_b_c_A": [3.165, 3.165, 3.546], "principal_strains_to_fit_the_film_percent": [5.6, 1.6], "atomic_planes": 7, "atoms_in_its_first_plane": {"Zr": 4}}, "on_switching": {"about": "The downward state is the upward one inverted. Each polarity has its own lowest interfaces, so these include any change in their bonding or registry, which a real electrode may not follow. The effective screening length is ε₀ times the barrier's change over the displacement field's, and is negative where that bonding outweighs the imperfect screening.", "either_electrode": {"electron_barrier_with_the_polarisation_pointing_away_less_towards_it_eV": {"r²SCAN+rVV10": -2.27, "PBEsol": -1.93, "LDA": -1.94, "RPBE": -2.0, "TASK": -2.57, "the_methods_agree_in_sign": "yes", "PBEsol_on_a_finer_k-mesh": -1.89, "r²SCAN+rVV10_with_spin": -2.23}, "r²SCAN+rVV10_effective_screening_length_A": -0.078}}, "polarised_upwards": {"outcome": "It stays polar, with 107% of the bulk's polarisation across its middle.", "between_the_outermost_cation_planes_A": 18.08, "barriers_at_the_bottom_and_top_eV": {"HSE06's edges on r²SCAN+rVV10's line-up": {"for_electrons": [-0.64, 1.63], "for_holes": [4.66, 2.39]}, "r²SCAN+rVV10": {"for_electrons": [-0.73, 1.54], "for_holes": [4.01, 1.73]}, "PBEsol": {"for_electrons": [-0.74, 1.19], "for_holes": [3.45, 1.52]}, "LDA": {"for_electrons": [-0.71, 1.24], "for_holes": [3.47, 1.53]}, "RPBE": {"for_electrons": [-0.72, 1.28], "for_holes": [3.56, 1.56]}, "TASK": {"for_electrons": [-0.32, 2.25], "for_holes": [4.61, 2.04]}, "PBEsol_on_a_finer_k-mesh": {"for_electrons": [-0.7, 1.19], "for_holes": [3.41, 1.52]}, "r²SCAN+rVV10_with_spin": {"for_electrons": [-0.73, 1.5], "for_holes": [4.0, 1.77]}}, "upward_field_in_the_film_MV_per_cm": {"r²SCAN+rVV10": 12.6, "PBEsol": 10.7, "LDA": 10.7, "RPBE": 11.1, "TASK": 14.2}, "r²SCAN+rVV10_in_the_middle": {"upward_polarisation_of_its_structure_at_no_field_uC_per_cm2": 122.5, "upward_displacement_field_uC_per_cm2": 128.5, "strain_across_the_film_percent": 0.6}, "r²SCAN+rVV10_cation_planes_from_the_bottom": {"height_A": [0.0, 2.6, 5.18, 7.75, 10.32, 12.91, 15.52, 18.08], "cations'_offset_above_their_layer's_anions_A": [0.71, 0.63, 0.61, 0.61, 0.61, 0.63, 0.63, 0.61], "that_offset_in_the_bulk_A": [0.57, 0.57, 0.57, 0.57, 0.57, 0.57, 0.57, 0.57], "states_at_the_Fermi_level_per_eV_and_cation": [0.061, 0.011, 0.0031, 0.00059, 0.00026, 0.0013, 0.011, 0.098], "cations'_mean_Bader_charge_e": [2.22, 2.27, 2.28, 2.28, 2.28, 2.28, 2.28, 1.46]}, "r²SCAN+rVV10_interfaces": {"bottom": {"outermost_cations_to_the_electrode's_first_plane_A": 2.41, "that_plane's_buckling_A": 0.03, "outermost_non-metals'_heights_beyond_those_cations_A": {"N": [0.62, 0.67, 0.78, 0.78]}, "contacts_from_the_film_to_the_electrode": [{"pair": "N–Zr", "per_nm2": 32.2, "shortest_and_mean_A": [2.39, 2.55]}, {"pair": "Al–Zr", "per_nm2": 24.2, "shortest_and_mean_A": [3.0, 3.02]}, {"pair": "Y–Zr", "per_nm2": 8.1, "shortest_and_mean_A": [3.15, 3.21]}], "Bader_charge_of_the_electrode's_nearer_half_e_per_nm2": 6.46, "outermost_non-metals'_mean_Bader_charges_e": {"N": -2.25}, "search": "PET-MAD relaxed 192 structures, and DFT tried 2. In J/m² over the chosen one they had 0.00, 0.28 in r²SCAN+rVV10, roughly, and 0.00, 0.27 on PET-MAD."}, "top": {"outermost_cations_to_the_electrode's_first_plane_A": 2.54, "that_plane's_buckling_A": 0.17, "outermost_non-metals'_heights_beyond_those_cations_A": {"N": [-0.81, -0.8, -0.73, -0.08]}, "contacts_from_the_film_to_the_electrode": [{"pair": "N–Zr", "per_nm2": 2.7, "shortest_and_mean_A": [2.5, 2.5]}, {"pair": "Al–Zr", "per_nm2": 24.2, "shortest_and_mean_A": [3.01, 3.11]}, {"pair": "Y–Zr", "per_nm2": 8.1, "shortest_and_mean_A": [3.34, 3.34]}], "Bader_charge_of_the_electrode's_nearer_half_e_per_nm2": 3.02, "outermost_non-metals'_mean_Bader_charges_e": {"N": -2.3}, "search": "PET-MAD relaxed 192 structures, and DFT tried 4. In J/m² over the chosen one they had 0.06, 0.00, 0.34, 0.32 in r²SCAN+rVV10, roughly, and -0.04, 0.00, 0.05, 0.11 on PET-MAD."}}, "r²SCAN+rVV10_structure": {"formula": "Y8N32Al24Zr16B24", "cell_A": [[6.498, 0.0, 0.0], [-3.441, 5.734, 0.0], [0.135, -1.862, 33.347]], "only_these_atoms_are_printed": "those from 0.7 Å inside the outermost cations' planes to 3.7 Å outside", "atoms_x_y_z_A": "Zr 1.43 4.75 -2.43; Zr -0.11 1.89 -2.41; Zr -1.83 4.75 -2.41; Zr 3.16 1.89 -2.40; N 4.71 1.06 -0.78; N 3.16 3.65 -0.78; N -0.14 3.81 -0.67; N 1.69 1.01 -0.62; Al 3.26 0.01 -0.07; Al 1.54 2.87 -0.07; Al 4.76 2.85 -0.03; Y 2.95 5.67 0.18; Y 1.83 1.10 17.89; N 3.03 5.72 18.00; Al 0.02 3.91 18.03; Al 4.91 1.07 18.20; Al 3.25 3.83 18.20; Zr 0.04 0.02 20.50; Zr -1.68 2.89 20.62; Zr 3.32 0.02 20.68; Zr 1.58 2.92 20.68"}}, "notes_on_the_results": {"doubts": ["In this stack, in r²SCAN+rVV10 a band edge at a face is past the Fermi level, so carriers have spilled into the film. "]}, "run_times": ["r²SCAN+rVV10 relaxation of the film's bulk crystal in VASP (16 atoms): 2,706 s on 32 vCPUs (AMD EPYC).", "r²SCAN+rVV10, PBEsol, LDA, RPBE, TASK band edges of the film's bulk crystal in VASP (16 atoms): 97 s on 32 vCPUs (AMD EPYC).", "HSE06 band edges of the film's bulk crystal in VASP (16 atoms): 1,604 s on 32 vCPUs (AMD EPYC).", "r²SCAN+rVV10 Berry phases and PBEsol optical permittivity of the film's bulk crystal in VASP (16 atoms): 732 s on 32 vCPUs (AMD EPYC).", "r²SCAN+rVV10 relaxation of an electrode's bulk crystal in VASP (3 atoms): 338 s on 16 vCPUs (AMD EPYC).", "search for an interface's structure with the learned potential PET-MAD, 2 runs (72 atoms): 225 to 241 s each on 32 vCPUs (Intel Xeon).", "first relaxation of a capacitor with the learned potential PET-MAD, 6 runs (88 to 104 atoms): 13 to 28 s each on 8 vCPUs (AMD EPYC).", "r²SCAN+rVV10 relaxation of a capacitor in VASP, with steps from PET-MAD, 6 runs (88 to 104 atoms): 710 to 2,081 s each on 32 vCPUs (AMD EPYC, Intel Xeon).", "r²SCAN+rVV10 single point of a capacitor in VASP, with Bader charges by critic2 (104 atoms): 423 s on 32 vCPUs (AMD EPYC).", "PBEsol, LDA, RPBE single points of a capacitor in VASP (104 atoms): 286 s on 32 vCPUs (AMD EPYC).", "PBEsol single point of a capacitor in VASP (104 atoms): 505 s on 32 vCPUs (AMD EPYC).", "r²SCAN+rVV10 single point of a capacitor with spin in VASP (104 atoms): 1,112 s on 32 vCPUs (AMD EPYC).", "TASK single point of a capacitor in VASP (104 atoms): 381 s on 32 vCPUs (AMD EPYC).", "r²SCAN+rVV10 band edges and Berry phase of a crystal that repeats the film's middle in VASP (16 atoms): 102 s on 32 vCPUs (AMD EPYC)."]}